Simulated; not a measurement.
{"material": "amorphous SiO₂/largely crystalline HfO₂ with an oxide layer of 50% Na and 50% Zr", "family": "dipole layers between amorphous silica and largely crystalline hafnia", "design": {"dopant": "Zr", "codopant": "Na", "share": 50}, "added_cations_1e14_per_cm2": {"Na": 3.63, "Zr": 3.63}, "method": "Learned potentials made this structure. NEP89 quenched the two films, and PET-MAD relaxed them, and then, with every mass set to 25 u, melted the middle of the stack at 5000 K, held it at 3200 K for 4.5 ps, cooled it to 1400 K in 9 ps and then to 100 K, and relaxed it. r²SCAN at 500 eV (PAW, Γ point, dipole correction) then relaxed it for up to 12 steps, towards 0.12 eV/Å. Atoms tagged 0 stayed where the potentials put them, and those tagged 2 moved as one body. The undoped stacks' and crystalline oxides' values were calculated beforehand in the DFT code, with the same PAW files. A threshold shift is the vacuum step of a blank, which is the same stack with a layer of HfO₂, less this stack's.", "check_against_measurements": "This method missed its check: for six elements, differences between mean shifts were 0.32 V off, where 0.25 was allowed and predicting no change gives 0.44. That supports a large change's direction, and not its size. The other quantities are unchecked. No measured shift was compared for Na. No measured shift was compared for Zr.", "limits": "There is no silicon channel, gate metal or fixed charge, and the layer was put at the interface by hand. The potentials have no explicit long-range electrostatics. PET-MAD's energies favour large dipoles more than r²SCAN's do, so it probably exaggerates differences between layers. The slab's free faces can set its gap. The melt's height is fixed by an assumed volume for each oxide, which the added thickness mostly repeats.", "note": "This is one small glass. Its step scatters from glass to glass by 0.6 to 1.2 V, depending on the layer, so only the mean of many is a prediction. A state's shares are as the DFT code divides it among the atoms, and another division would give other shares.", "zero_of_the_shifts": "The blank only adds HfO₂ to HfO₂, which should shift nothing, yet its vacuum step lies 0.26 ± 0.05 V from that of the stack with no layer, for an unknown cause. So the zero of these shifts is unsure by about that much, and those from the blank were mostly more negative than the measured ones.", "threshold_shift_of_all_cells_V": {"mean": -0.966, "standard_error": 0.083, "cells": 127, "mean_from_the_stack_with_no_layer": -0.701}, "r2SCAN": {"vacuum_step_hafnia_less_silica_eV": 0.106, "slab_gap_eV": 4.112, "highest_filled_state_shares": {"Si": 0.0, "O": 0.94, "Hf": 0.05, "Zr": 0.0, "Na": 0.0}, "lowest_empty_state_shares": {"Si": 0.04, "O": 0.4, "Hf": 0.1, "Zr": 0.44, "Na": 0.02}, "threshold_shift_V": -1.646, "largest_force_left_eV_per_angstrom": 0.392, "dopants": {"Na": {"effective_coordination_number": 3.73, "oxygen_bond_angstrom": 2.307, "share_of_its_oxygens_on_Si": 0.85, "share_of_its_oxygens_on_Hf": 0.15}, "Zr": {"effective_coordination_number": 4.87, "oxygen_bond_angstrom": 2.057, "share_of_its_oxygens_on_Si": 0.18, "share_of_its_oxygens_on_Hf": 0.82}}, "Si_O_Si_bridges": 44, "oxygens_on_one_Si": 8, "O_O_bonds": 0}, "structure_from_the_learned_potentials": {"cell_angstrom": [10.5, 10.5, 29.0], "elements": "Si O Si O O O O Si Si Si O Si Si O O O O O Si O O O Si Si O O Si O O Si Si O Si O O O O O Si O O Si O O O O O Si Si O O O O Si Si O O O O O O Si Si O O O O Si O Si O O O Hf Hf O Hf Hf O Hf Hf O O O O O O O O O Hf Hf Hf O O O O O O O Hf Hf Hf Hf O O O O Hf O O O Hf O O Hf O O O O O Hf O O O O O Hf O O O O Hf O Hf Hf Hf Hf O O O O O Hf Zr Na Na Zr O Na O Na O Zr O Zr O O O O O O", "tags": "111110010000110110011101010101100001001110000101001011000001110010111011222111211211211111222111121211121212111112122212112122121112111112111221111111111111111111", "positions_angstrom": [[7.181, 6.969, 9.882], [9.023, 9.565, 12.355], [1.266, 4.259, 10.522], [3.143, 1.883, 12.034], [7.136, 0.737, 9.558], [4.228, 0.771, 6.03], [3.615, 0.023, 8.384], [10.284, 6.889, 10.116], [8.544, 1.323, 6.146], [1.654, 8.799, 6.65], [7.317, 7.693, 6.127], [6.32, 3.353, 6.182], [3.511, 9.322, 13.883], [7.069, 3.347, 10.036], [10.498, 6.438, 8.571], [6.836, 5.747, 11.023], [8.738, 7.138, 10.357], [3.289, 8.769, 6.481], [4.272, 9.977, 6.999], [6.375, 8.275, 10.114], [0.825, 0.259, 12.108], [7.057, 7.567, 15.228], [1.027, 1.058, 5.861], [6.336, 2.14, 9.195], [3.034, 5.487, 8.047], [4.922, 1.895, 10.006], [7.544, 6.204, 6.77], [0.422, 8.256, 10.84], [8.376, 9.32, 8.01], [4.679, 2.164, 11.61], [5.99, 4.443, 10.628], [3.107, 3.1, 7.156], [0.102, 6.146, 6.991], [7.594, 2.522, 5.597], [7.888, 10.376, 5.73], [9.48, 1.197, 13.977], [9.104, 5.886, 6.462], [1.35, 9.315, 8.192], [1.675, 1.52, 11.469], [9.684, 10.478, 10.018], [0.233, 5.492, 10.91], [2.081, 4.222, 7.691], [1.308, 1.248, 7.467], [0.946, 4.78, 6.684], [2.177, 1.953, 5.083], [0.873, 2.973, 11.48], [8.712, 1.345, 7.79], [5.832, 0.792, 14.042], [7.343, 9.203, 6.73], [6.665, 4.953, 6.189], [5.21, 3.696, 11.859], [1.139, 9.95, 5.603], [3.743, 6.411, 16.391], [3.6, 5.73, 9.556], [8.544, 0.18, 8.914], [5.803, 9.532, 7.122], [6.145, 2.661, 7.66], [0.892, 7.412, 6.342], [7.179, 6.339, 8.348], [2.06, 9.399, 14.742], [1.21, 3.738, 8.995], [8.782, 10.243, 13.889], [2.012, 0.276, 8.578], [4.918, 3.121, 5.345], [2.754, 4.824, 10.721], [10.025, 1.533, 5.501], [1.853, 0.97, 9.975], [10.276, 9.699, 11.337], [4.991, 4.882, 9.468], [3.613, 2.255, 5.856], [3.551, 7.186, 10.065], [7.166, 10.346, 13.96], [2.061, 9.66, 22.068], [9.067, 7.988, 23.198], [0.328, 5.552, 21.59], [0.343, 6.35, 19.681], [9.084, 2.664, 20.907], [0.608, 4.398, 14.584], [9.077, 4.562, 22.096], [4.059, 5.091, 17.868], [5.517, 7.792, 19.405], [7.318, 6.743, 23.326], [3.84, 6.267, 19.582], [9.296, 4.331, 18.624], [5.565, 1.596, 22.773], [9.118, 9.692, 18.231], [7.301, 1.159, 20.799], [0.64, 0.971, 16.87], [2.071, 1.79, 18.968], [5.512, 1.406, 18.996], [3.808, 0.261, 22.605], [7.309, 0.26, 22.617], [5.565, 7.997, 23.192], [5.086, 9.108, 17.658], [5.761, 3.904, 18.054], [0.463, 3.837, 16.473], [3.766, 1.073, 20.771], [3.82, 9.183, 23.908], [9.127, 1.633, 19.08], [9.068, 1.592, 22.789], [0.268, 0.267, 18.846], [0.303, 5.417, 17.854], [3.737, 0.197, 18.844], [3.828, 5.555, 21.589], [5.806, 6.546, 17.738], [2.067, 1.596, 22.771], [7.334, 6.365, 19.72], [2.056, 7.09, 21.392], [7.518, 4.98, 18.215], [7.288, 3.693, 20.375], [3.425, 9.322, 12.328], [3.852, 8.87, 19.882], [2.091, 2.642, 20.972], [5.578, 4.569, 22.086], [1.984, 5.77, 14.129], [0.307, 0.258, 22.616], [5.558, 7.089, 21.386], [3.817, 6.741, 23.329], [2.123, 4.457, 18.25], [0.313, 9.178, 23.917], [3.708, 1.117, 17.007], [7.528, 0.443, 18.754], [7.307, 9.181, 23.917], [2.013, 9.726, 18.398], [2.077, 4.566, 22.087], [0.318, 6.738, 23.335], [7.692, 4.896, 16.227], [7.333, 5.553, 21.588], [0.357, 3.601, 20.633], [5.786, 2.123, 14.88], [1.45, 2.396, 14.643], [5.566, 9.661, 22.056], [5.42, 2.2, 16.88], [7.162, 8.974, 19.581], [8.625, 6.373, 15.499], [8.986, 7.928, 19.383], [5.577, 2.582, 20.917], [2.064, 7.992, 23.197], [3.861, 3.628, 20.47], [3.955, 7.864, 14.516], [0.393, 1.058, 20.78], [9.07, 7.085, 21.39], [9.061, 9.656, 22.071], [1.975, 7.939, 19.467], [0.654, 0.547, 14.966], [6.829, 9.775, 11.598], [4.31, 9.138, 10.267], [5.341, 7.821, 16.145], [7.054, 1.06, 16.982], [2.998, 6.929, 12.223], [3.77, 3.588, 16.491], [8.7, 4.66, 11.94], [1.645, 7.181, 17.604], [2.078, 7.218, 15.557], [9.364, 5.124, 13.972], [2.074, 2.633, 17.066], [9.69, 9.381, 14.895], [4.664, 10.275, 14.554], [0.208, 6.234, 15.829], [5.608, 1.122, 12.432], [0.233, 8.901, 19.91], [8.932, 6.78, 17.645]]}, "structure_after_r2SCAN": {"cell_angstrom": [10.5, 10.5, 29.0], "elements": "Si O Si O O O O Si Si Si O Si Si O O O O O Si O O O Si Si O O Si O O Si Si O Si O O O O O Si O O Si O O O O O Si Si O O O O Si Si O O O O O O Si Si O O O O Si O Si O O O Hf Hf O Hf Hf O Hf Hf O O O O O O O O O Hf Hf Hf O O O O O O O Hf Hf Hf Hf O O O O Hf O O O Hf O O Hf O O O O O Hf O O O O O Hf O O O O Hf O Hf Hf Hf Hf O O O O O Hf Zr Na Na Zr O Na O Na O Zr O Zr O O O O O O", "tags": "111110010000110110011101010101100001001110000101001011000001110010111011222111211211211111222111121211121212111112122212112122121112111112111221111111111111111111", "positions_angstrom": [[7.211, 6.965, 9.879], [9.08, 9.465, 12.414], [1.316, 4.258, 10.519], [3.27, 1.739, 12.021], [7.138, 0.739, 9.534], [4.228, 0.771, 6.03], [3.615, 0.023, 8.384], [10.318, 6.871, 10.119], [8.544, 1.323, 6.146], [1.654, 8.799, 6.65], [7.317, 7.693, 6.127], [6.32, 3.353, 6.182], [3.813, 9.451, 13.961], [7.078, 3.37, 10.004], [10.498, 6.438, 8.571], [6.784, 5.782, 11.026], [8.763, 7.028, 10.401], [3.289, 8.769, 6.481], [4.272, 9.977, 6.999], [6.477, 8.315, 10.078], [0.86, 0.23, 12.111], [7.562, 7.544, 15.211], [1.027, 1.058, 5.861], [6.357, 2.144, 9.194], [3.034, 5.487, 8.047], [4.958, 1.882, 10.011], [7.544, 6.204, 6.77], [0.425, 8.258, 10.808], [8.376, 9.32, 8.01], [4.792, 2.134, 11.625], [5.998, 4.444, 10.614], [3.107, 3.1, 7.156], [0.102, 6.146, 6.991], [7.594, 2.522, 5.597], [7.888, 10.376, 5.73], [9.531, 0.845, 14.292], [9.104, 5.886, 6.462], [1.35, 9.315, 8.192], [1.748, 1.496, 11.51], [9.658, 10.47, 10.05], [0.287, 5.487, 10.906], [2.081, 4.222, 7.691], [1.308, 1.248, 7.467], [0.946, 4.78, 6.684], [2.177, 1.953, 5.083], [1.009, 2.97, 11.479], [8.712, 1.345, 7.79], [6.086, 0.865, 14.041], [7.343, 9.203, 6.73], [6.665, 4.953, 6.189], [5.216, 3.704, 11.844], [1.139, 9.95, 5.603], [4.509, 6.215, 16.253], [3.637, 5.747, 9.53], [8.544, 0.18, 8.914], [5.803, 9.532, 7.122], [6.145, 2.661, 7.66], [0.892, 7.412, 6.342], [7.179, 6.339, 8.348], [2.283, 9.391, 14.61], [1.232, 3.733, 8.997], [8.86, 9.899, 14.05], [2.012, 0.276, 8.578], [4.918, 3.121, 5.345], [2.79, 4.868, 10.701], [10.025, 1.533, 5.501], [1.858, 0.946, 9.989], [10.28, 9.685, 11.356], [5.005, 4.869, 9.442], [3.613, 2.255, 5.856], [3.629, 7.219, 9.992], [7.207, 10.133, 14.038], [2.805, 9.449, 22.135], [9.811, 7.778, 23.265], [1.072, 5.341, 21.657], [1.082, 6.174, 19.72], [9.818, 2.449, 21.019], [1.161, 4.415, 14.544], [9.82, 4.352, 22.162], [4.773, 4.996, 17.848], [6.256, 7.625, 19.525], [8.062, 6.533, 23.393], [4.617, 6.047, 19.648], [9.997, 4.203, 18.45], [6.309, 1.386, 22.84], [9.854, 9.557, 18.287], [8.054, 0.94, 20.872], [1.332, 0.895, 16.83], [2.747, 1.637, 19.06], [6.262, 1.307, 19.078], [4.552, 0.05, 22.672], [8.053, 0.05, 22.684], [6.308, 7.786, 23.259], [5.838, 9.068, 17.819], [6.528, 3.85, 18.031], [1.381, 3.755, 16.388], [4.489, 0.857, 20.836], [4.563, 8.972, 23.975], [9.866, 1.485, 19.147], [9.812, 1.382, 22.855], [1.004, 0.121, 18.897], [1.063, 5.266, 17.878], [4.515, -0.003, 18.926], [4.572, 5.345, 21.655], [6.476, 6.483, 17.799], [2.81, 1.386, 22.837], [8.075, 6.184, 19.767], [2.8, 6.879, 21.458], [8.261, 4.981, 18.086], [8.049, 3.471, 20.516], [3.955, 9.124, 12.429], [4.571, 8.664, 19.987], [2.817, 2.454, 21.063], [6.322, 4.358, 22.152], [2.613, 5.725, 14.129], [1.05, 0.048, 22.682], [6.302, 6.878, 21.453], [4.561, 6.531, 23.396], [2.858, 4.296, 18.343], [1.057, 8.968, 23.984], [4.45, 1.0, 17.142], [8.266, 0.297, 18.815], [8.051, 8.971, 23.984], [2.761, 9.581, 18.479], [2.821, 4.356, 22.154], [1.062, 6.527, 23.402], [8.414, 5.096, 16.137], [8.076, 5.342, 21.655], [1.075, 3.424, 20.674], [6.429, 2.095, 14.966], [1.473, 2.284, 14.19], [6.31, 9.451, 22.123], [6.159, 2.083, 16.987], [7.9, 8.82, 19.673], [9.371, 6.662, 15.525], [9.707, 7.791, 19.486], [6.331, 2.402, 21.012], [2.807, 7.781, 23.264], [4.595, 3.413, 20.583], [4.448, 8.238, 14.897], [1.119, 0.866, 20.854], [9.814, 6.875, 21.457], [9.805, 9.445, 22.138], [2.7, 7.774, 19.559], [0.901, 0.538, 14.926], [6.754, 9.572, 11.805], [4.419, 9.168, 10.234], [5.977, 7.78, 16.259], [7.808, 0.964, 17.043], [3.241, 6.934, 12.182], [4.474, 3.435, 16.568], [8.709, 5.195, 12.229], [2.515, 6.999, 17.675], [2.784, 7.098, 15.625], [10.023, 5.393, 13.982], [2.822, 2.469, 17.231], [9.81, 8.884, 14.884], [4.636, 10.766, 14.446], [0.91, 6.184, 15.942], [5.884, 1.239, 12.429], [0.968, 8.751, 19.971], [9.645, 6.783, 17.703]]}, "run_times": ["melt and quench of 2 cells with the learned potential PET-MAD, 64 runs (162 atoms): 2,088 to 6,656 s each on 4 vCPUs (AMD EPYC, Intel Xeon).", "r²SCAN relaxation, 127 runs (162 atoms): 109 to 982 s each on 16 vCPUs (AMD EPYC, Intel Xeon).", "HSE06 single point, 4 runs (162 atoms): 477 to 1,001 s each on 16 vCPUs (AMD EPYC, Intel Xeon)."]}